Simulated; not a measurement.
{"series": "Ions by the loss of CH3 from alkylamines, in the gas", "what_changes": "the number and sort of alkyl groups", "about": "These values are gathered from the members' own records, and the series may have further members that aren't given here. A pair of members is compared in the methods that have both. The methods disagree on it if two put it in opposite orders, each by more than any stated margin, and it's otherwise too close to tell if one is within that margin. Signs are counted likewise. A percentage is null where the mean size is within the margin. Agreement between methods doesn't show that they're right.", "quantities": [{"quantity": "the threshold at 0 K of dissociative attachment, with the electron on what is lost, in eV", "methods_and_checks": ["A threshold is the least energy that an electron has to bring for the parts at rest, with no barrier or resonance calculated, and a negative one means that the step gives out energy. Single points in PySCF, in a triple-zeta basis with diffuse functions (quadruple zeta for CCSD(T)), on ωB97X-D3(BJ) structures, with a shared spin–orbit shift and, unless the value is vertical, zero-point energy. A member may never have been made. Each ion has the lowest form that any start reached. Other isomers weren't searched for, and may lie lower. Thresholds of attachment aren't checked against measurements."], "members": [{"member": "e⁻ + HNMe2 → NHMe + CH3⁻", "ωB97M-V": 3.38, "PBE0-D3(BJ)": 3.4, "r²SCAN-D4": 3.18, "B2GP-PLYP-D3(BJ)": 3.39, "CCSD(T)": 3.36}, {"member": "e⁻ + NMe3 → NMe2 + CH3⁻", "ωB97M-V": 3.23, "PBE0-D3(BJ)": 3.24, "r²SCAN-D4": 3.02, "B2GP-PLYP-D3(BJ)": 3.25, "CCSD(T)": 3.25}, {"member": "e⁻ + EtNH2 → CH2NH2 + CH3⁻", "ωB97M-V": 3.42, "PBE0-D3(BJ)": 3.44, "r²SCAN-D4": 3.25, "B2GP-PLYP-D3(BJ)": 3.42, "CCSD(T)": 3.43}, {"member": "e⁻ + HNEtMe → CH2NHMe + CH3⁻", "ωB97M-V": 3.39, "PBE0-D3(BJ)": 3.41, "r²SCAN-D4": 3.23, "B2GP-PLYP-D3(BJ)": 3.39, "CCSD(T)": 3.41}, {"member": "e⁻ + HNEtMe → NHEt + CH3⁻", "ωB97M-V": 3.37, "PBE0-D3(BJ)": 3.4, "r²SCAN-D4": 3.18, "B2GP-PLYP-D3(BJ)": 3.38, "CCSD(T)": 3.36}, {"member": "e⁻ + NEtMe2 → CH2NMe2 + CH3⁻", "ωB97M-V": 3.34, "PBE0-D3(BJ)": 3.36, "r²SCAN-D4": 3.19, "B2GP-PLYP-D3(BJ)": 3.34, "CCSD(T)": 3.37}, {"member": "e⁻ + NEtMe2 → NEtMe + CH3⁻", "ωB97M-V": 3.18, "PBE0-D3(BJ)": 3.19, "r²SCAN-D4": 2.97, "B2GP-PLYP-D3(BJ)": 3.2, "CCSD(T)": 3.21}, {"member": "e⁻ + HNEt2 → CH3CH2NHCH2 + CH3⁻", "ωB97M-V": 3.4, "PBE0-D3(BJ)": 3.42, "r²SCAN-D4": 3.24, "B2GP-PLYP-D3(BJ)": 3.4, "CCSD(T)": 3.42}, {"member": "e⁻ + NEt3 → CH3CH2N(CH2)CH2CH3 + CH3⁻", "ωB97M-V": 3.3, "PBE0-D3(BJ)": 3.32, "r²SCAN-D4": 3.13, "B2GP-PLYP-D3(BJ)": 3.3, "CCSD(T)": 3.32}, {"member": "e⁻ + HNiPr2 → CH3CHNHCH(CH3)2 + CH3⁻", "ωB97M-V": 3.35, "PBE0-D3(BJ)": 3.32, "r²SCAN-D4": 3.14, "B2GP-PLYP-D3(BJ)": 3.35, "CCSD(T)": 3.39}], "agreement": {"margin": 0.05, "all methods": {"on_each_member's_sign": {"agree": 10, "disagree": 0}, "on_each_pair's_order": {"agree": 19, "disagree": 0, "too_close_to_tell": 26}}, "PBE0-D3(BJ) against ωB97M-V": {"on_each_member's_sign": {"agree": 10, "disagree": 0}, "on_each_pair's_order": {"agree": 24, "disagree": 0, "too_close_to_tell": 21}, "mean_difference": 0.014, "mean_absolute_difference_as_percent_of_the_mean_size": 0.6, "mean_absolute_difference_in_changes_between_members_as_percent_of_their_mean_size": 16.8}, "r²SCAN-D4 against ωB97M-V": {"on_each_member's_sign": {"agree": 10, "disagree": 0}, "on_each_pair's_order": {"agree": 21, "disagree": 0, "too_close_to_tell": 24}, "mean_difference": -0.183, "mean_absolute_difference_as_percent_of_the_mean_size": 5.5, "mean_absolute_difference_in_changes_between_members_as_percent_of_their_mean_size": 31.7}, "B2GP-PLYP-D3(BJ) against ωB97M-V": {"on_each_member's_sign": {"agree": 10, "disagree": 0}, "on_each_pair's_order": {"agree": 23, "disagree": 0, "too_close_to_tell": 22}, "mean_difference": 0.006, "mean_absolute_difference_as_percent_of_the_mean_size": 0.2, "mean_absolute_difference_in_changes_between_members_as_percent_of_their_mean_size": 10.2}, "CCSD(T) against ωB97M-V": {"on_each_member's_sign": {"agree": 10, "disagree": 0}, "on_each_pair's_order": {"agree": 20, "disagree": 0, "too_close_to_tell": 25}, "mean_difference": 0.016, "mean_absolute_difference_as_percent_of_the_mean_size": 0.7, "mean_absolute_difference_in_changes_between_members_as_percent_of_their_mean_size": 23.4}}}, {"quantity": "the threshold at 0 K of dissociative ionisation, in eV", "methods_and_checks": ["A threshold is the least energy that an electron has to bring for the parts at rest, with no barrier or resonance calculated, and a negative one means that the step gives out energy. Single points in PySCF, in a triple-zeta basis with diffuse functions (quadruple zeta for CCSD(T)), on ωB97X-D3(BJ) structures, with a shared spin–orbit shift and, unless the value is vertical, zero-point energy. A member may never have been made. Each ion has the lowest form that any start reached. Other isomers weren't searched for, and may lie lower. The check that follows covers only the members that are marked as within it. On 16 measured thresholds of dissociative ionisation (of halomethanes, three hydrides and three carbonyls), ωB97M-V is off by a mean of 0.25 eV (2.1%), which passes the limit of 3% that was set beforehand, as do its trends."], "members": [{"member": "e⁻ + HNMe2 → NHMe⁺ (rearranged) + CH3 + 2 e⁻", "note": "NHMe⁺ has 1 stretched or broken C–H bond (2.00 Å) and 1 new N–H contact at a bonding distance (1.02 Å). So this value isn't comparable with an intact ion's.", "ωB97M-V": 9.37, "PBE0-D3(BJ)": 9.42, "r²SCAN-D4": 9.25, "B2GP-PLYP-D3(BJ)": 9.29, "CCSD(T)": 9.36}, {"member": "e⁻ + NMe3 → NMe2⁺ (rearranged) + CH3 + 2 e⁻", "note": "NMe2⁺ has 1 stretched or broken C–H bond (1.97 Å) and 1 new N–H contact at a bonding distance (1.02 Å). So this value isn't comparable with an intact ion's.", "ωB97M-V": 9.04, "PBE0-D3(BJ)": 9.05, "r²SCAN-D4": 8.88, "B2GP-PLYP-D3(BJ)": 8.93, "CCSD(T)": 9.03}, {"member": "e⁻ + EtNH2 → CH2NH2⁺ + CH3 + 2 e⁻", "note": "It's within the check.", "ωB97M-V": 9.71, "PBE0-D3(BJ)": 9.76, "r²SCAN-D4": 9.58, "B2GP-PLYP-D3(BJ)": 9.62, "CCSD(T)": 9.7}, {"member": "e⁻ + HNEtMe → CH2NHMe⁺ + CH3 + 2 e⁻", "note": "It's within the check.", "ωB97M-V": 9.25, "PBE0-D3(BJ)": 9.27, "r²SCAN-D4": 9.09, "B2GP-PLYP-D3(BJ)": 9.13, "CCSD(T)": 9.23}, {"member": "e⁻ + HNEtMe → NHEt⁺ (rearranged) + CH3 + 2 e⁻", "note": "NHEt⁺ has 1 stretched or broken C–H bond (2.01 Å) and 1 new N–H contact at a bonding distance (1.02 Å). So this value isn't comparable with an intact ion's.", "ωB97M-V": 8.71, "PBE0-D3(BJ)": 8.71, "r²SCAN-D4": 8.51, "B2GP-PLYP-D3(BJ)": 8.64, "CCSD(T)": 8.77}, {"member": "e⁻ + NEtMe2 → CH2NMe2⁺ + CH3 + 2 e⁻", "note": "It's within the check.", "ωB97M-V": 8.91, "PBE0-D3(BJ)": 8.91, "r²SCAN-D4": 8.73, "B2GP-PLYP-D3(BJ)": 8.77, "CCSD(T)": 8.88}, {"member": "e⁻ + NEtMe2 → NEtMe⁺ (rearranged) + CH3 + 2 e⁻", "note": "NEtMe⁺ has 1 stretched or broken C–H bond (1.97 Å) and 1 new N–H contact at a bonding distance (1.02 Å). So this value isn't comparable with an intact ion's.", "ωB97M-V": 8.43, "PBE0-D3(BJ)": 8.39, "r²SCAN-D4": 8.21, "B2GP-PLYP-D3(BJ)": 8.32, "CCSD(T)": 8.48}, {"member": "e⁻ + HNEt2 → CH3CH2NHCH2⁺ + CH3 + 2 e⁻", "note": "It's within the check.", "ωB97M-V": 9.14, "PBE0-D3(BJ)": 9.15, "r²SCAN-D4": 8.96, "B2GP-PLYP-D3(BJ)": 9.03, "CCSD(T)": 9.13}, {"member": "e⁻ + NEt3 → CH3CH2N(CH2)CH2CH3⁺ + CH3 + 2 e⁻", "note": "It's within the check.", "ωB97M-V": 8.62, "PBE0-D3(BJ)": 8.59, "r²SCAN-D4": 8.39, "B2GP-PLYP-D3(BJ)": 8.48, "CCSD(T)": 8.6}, {"member": "e⁻ + HNiPr2 → CH3CHNHCH(CH3)2⁺ + CH3 + 2 e⁻", "note": "It's within the check.", "ωB97M-V": 8.5, "PBE0-D3(BJ)": 8.44, "r²SCAN-D4": 8.26, "B2GP-PLYP-D3(BJ)": 8.37, "CCSD(T)": 8.55}], "agreement": {"margin": 0.05, "all methods": {"on_each_member's_sign": {"agree": 10, "disagree": 0}, "on_each_pair's_order": {"agree": 43, "disagree": 0, "too_close_to_tell": 2}}, "PBE0-D3(BJ) against ωB97M-V": {"on_each_member's_sign": {"agree": 10, "disagree": 0}, "on_each_pair's_order": {"agree": 44, "disagree": 0, "too_close_to_tell": 1}, "mean_difference": 0.001, "mean_absolute_difference_as_percent_of_the_mean_size": 0.3, "mean_absolute_difference_in_changes_between_members_as_percent_of_their_mean_size": 8.6}, "r²SCAN-D4 against ωB97M-V": {"on_each_member's_sign": {"agree": 10, "disagree": 0}, "on_each_pair's_order": {"agree": 44, "disagree": 0, "too_close_to_tell": 1}, "mean_difference": -0.182, "mean_absolute_difference_as_percent_of_the_mean_size": 2.0, "mean_absolute_difference_in_changes_between_members_as_percent_of_their_mean_size": 9.9}, "B2GP-PLYP-D3(BJ) against ωB97M-V": {"on_each_member's_sign": {"agree": 10, "disagree": 0}, "on_each_pair's_order": {"agree": 44, "disagree": 0, "too_close_to_tell": 1}, "mean_difference": -0.11, "mean_absolute_difference_as_percent_of_the_mean_size": 1.2, "mean_absolute_difference_in_changes_between_members_as_percent_of_their_mean_size": 5.8}, "CCSD(T) against ωB97M-V": {"on_each_member's_sign": {"agree": 10, "disagree": 0}, "on_each_pair's_order": {"agree": 44, "disagree": 0, "too_close_to_tell": 1}, "mean_difference": 0.005, "mean_absolute_difference_as_percent_of_the_mean_size": 0.3, "mean_absolute_difference_in_changes_between_members_as_percent_of_their_mean_size": 7.4}}}, {"quantity": "the threshold at 0 K of dissociative attachment, with the electron on what remains, in eV", "methods_and_checks": ["A threshold is the least energy that an electron has to bring for the parts at rest, with no barrier or resonance calculated, and a negative one means that the step gives out energy. Single points in PySCF, in a triple-zeta basis with diffuse functions (quadruple zeta for CCSD(T)), on ωB97X-D3(BJ) structures, with a shared spin–orbit shift and, unless the value is vertical, zero-point energy. A member may never have been made. Each ion has the lowest form that any start reached. Other isomers weren't searched for, and may lie lower. Thresholds of attachment aren't checked against measurements."], "members": [{"member": "e⁻ + HNMe2 → NHMe⁻ + CH3", "ωB97M-V": 3.04, "PBE0-D3(BJ)": 3.06, "r²SCAN-D4": 2.8, "B2GP-PLYP-D3(BJ)": 2.98, "CCSD(T)": 2.97}, {"member": "e⁻ + NMe3 → NMe2⁻ + CH3", "ωB97M-V": 2.82, "PBE0-D3(BJ)": 2.76, "r²SCAN-D4": 2.49, "B2GP-PLYP-D3(BJ)": 2.74, "CCSD(T)": 2.79}, {"member": "e⁻ + EtNH2 → CH2NH2⁻ + CH3", "ωB97M-V": 4.02, "PBE0-D3(BJ)": 4.08, "r²SCAN-D4": 3.85, "B2GP-PLYP-D3(BJ)": 4.0, "CCSD(T)": 3.97}, {"member": "e⁻ + HNEtMe → CH2NHMe⁻ + CH3", "ωB97M-V": 3.96, "PBE0-D3(BJ)": 3.99, "r²SCAN-D4": 3.73, "B2GP-PLYP-D3(BJ)": 3.92, "CCSD(T)": 3.88}, {"member": "e⁻ + HNEtMe → NHEt⁻ + CH3", "ωB97M-V": 2.9, "PBE0-D3(BJ)": 2.92, "r²SCAN-D4": 2.65, "B2GP-PLYP-D3(BJ)": 2.82, "CCSD(T)": 2.82}, {"member": "e⁻ + NEtMe2 → CH2NMe2⁻ + CH3", "ωB97M-V": 3.73, "PBE0-D3(BJ)": 3.74, "r²SCAN-D4": 3.46, "B2GP-PLYP-D3(BJ)": 3.67, "CCSD(T)": 3.64}, {"member": "e⁻ + NEtMe2 → NEtMe⁻ + CH3", "ωB97M-V": 2.67, "PBE0-D3(BJ)": 2.62, "r²SCAN-D4": 2.34, "B2GP-PLYP-D3(BJ)": 2.58, "CCSD(T)": 2.63}, {"member": "e⁻ + HNEt2 → CH3CH2NHCH2⁻ + CH3", "ωB97M-V": 3.83, "PBE0-D3(BJ)": 3.87, "r²SCAN-D4": 3.63, "B2GP-PLYP-D3(BJ)": 3.8, "CCSD(T)": 3.79}, {"member": "e⁻ + NEt3 → CH3CH2N(CH2)CH2CH3⁻ + CH3", "ωB97M-V": 3.57, "PBE0-D3(BJ)": 3.58, "r²SCAN-D4": 3.29, "B2GP-PLYP-D3(BJ)": 3.5, "CCSD(T)": 3.46}, {"member": "e⁻ + HNiPr2 → CH3CHNHCH(CH3)2⁻ + CH3", "ωB97M-V": 3.79, "PBE0-D3(BJ)": 3.78, "r²SCAN-D4": 3.52, "B2GP-PLYP-D3(BJ)": 3.76, "CCSD(T)": 3.76}], "agreement": {"margin": 0.05, "all methods": {"on_each_member's_sign": {"agree": 10, "disagree": 0}, "on_each_pair's_order": {"agree": 42, "disagree": 0, "too_close_to_tell": 3}}, "PBE0-D3(BJ) against ωB97M-V": {"on_each_member's_sign": {"agree": 10, "disagree": 0}, "on_each_pair's_order": {"agree": 43, "disagree": 0, "too_close_to_tell": 2}, "mean_difference": 0.007, "mean_absolute_difference_as_percent_of_the_mean_size": 0.9, "mean_absolute_difference_in_changes_between_members_as_percent_of_their_mean_size": 7.2}, "r²SCAN-D4 against ωB97M-V": {"on_each_member's_sign": {"agree": 10, "disagree": 0}, "on_each_pair's_order": {"agree": 44, "disagree": 0, "too_close_to_tell": 1}, "mean_difference": -0.257, "mean_absolute_difference_as_percent_of_the_mean_size": 7.5, "mean_absolute_difference_in_changes_between_members_as_percent_of_their_mean_size": 10.0}, "B2GP-PLYP-D3(BJ) against ωB97M-V": {"on_each_member's_sign": {"agree": 10, "disagree": 0}, "on_each_pair's_order": {"agree": 44, "disagree": 0, "too_close_to_tell": 1}, "mean_difference": -0.056, "mean_absolute_difference_as_percent_of_the_mean_size": 1.6, "mean_absolute_difference_in_changes_between_members_as_percent_of_their_mean_size": 4.9}, "CCSD(T) against ωB97M-V": {"on_each_member's_sign": {"agree": 10, "disagree": 0}, "on_each_pair's_order": {"agree": 43, "disagree": 0, "too_close_to_tell": 2}, "mean_difference": -0.062, "mean_absolute_difference_as_percent_of_the_mean_size": 1.8, "mean_absolute_difference_in_changes_between_members_as_percent_of_their_mean_size": 5.4}}}]}